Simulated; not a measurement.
{"material": "ScGa₂ on AlP(001)", "family": "metallic compounds on III–V and II–VI semiconductors", "design": {"semiconductor": "AlP", "face": "(001)", "contact": "ScGa2"}, "name": "ScGa₂ on AlP(001)", "semiconductor": "AlP", "semiconductor_face": "(001)", "contact": "ScGa2", "contact_structure": "relaxed from COD 1523235", "contact_space_group": "Imma", "spin": "none, so any magnetic order is left out", "terminating_element": null, "segregated_element": null, "method": "Periodic cells of alternating semiconductor and contact, each with two interfaces and its own orientation of the contact, which takes the strain. The learned potential PET-MAD chose each cell's endings and arrangement. Our DFT code then relaxed all but the semiconductor's middle in r²SCAN (PAW, 480 eV). A barrier joins r²SCAN's Fermi level to the bulk's HSE06 band edges through the electrostatic potential in that middle, with spin–orbit coupling in the valence edge. It and the interface energy are means of the cell's two interfaces. The interface energy is against the bulk semiconductor and the strained contact, whose strain energy is the learned potential's, at the chemical potentials given, which are in the middle of any range that is left free, and against the pure element for any added atoms. That with no reservoir has each cell at the potentials that favour it least, of those that the two crystals allow. A relaxation has settled once its forces are under 0.12 eV/Å and the next step promises under 0.03 eV, or once they are under 0.35 eV/Å and two steps have gained under 0.03 eV.", "check_against_measurements": {"summary": "This method failed its comparison with measurements on such contacts. Against 47 published barriers of cleanly laid contacts on III–V crystals, nearly all pure metals and two on an antimony-covered face, it was 0.30 eV off (root mean square), and 0.19 eV too low on average. The difference between two contacts on one crystal was 0.22 eV off, which is worse than the 0.17 eV of predicting none, though the difference between two semiconductors under one metal did beat that. These compounds, the ordered alloys and interface energies are unchecked. So these values are this method's, and aren't known to be a real contact's.", "properties": {}}, "notes": ["every interface is clean and at 0 K; the search lets the outer 3 to 4 Å of each crystal mix, which for a reactive metal can take up most or all of the contact, as that may be only 11 Å thick", "the search is short and can miss the lowest arrangement, and the barriers have no image lowering or band bending", "the k-mesh is shifted to leave out the zone's centre, so states at a band's very edge aren't sampled; a negative barrier means that the Fermi level lies in the band, and its size is rough", "VASP supplied the band edges' small steps from the k-mesh to the true extrema, and the spin–orbit shift"], "caution": "Some of these results are doubtful; see the notes after them.", "electron_barrier_eV": 0.33, "hole_barrier_eV": 1.93, "hse06_band_gap_eV": 2.26, "interface_energy_J_per_m2": 0.5, "interface_energy_with_no_reservoir_J_per_m2": 1.59, "values_are": "means over the cells", "cells_without_a_result": 0, "barrier_standard_error_eV": 0.15, "barrier_standard_error_is": "from these cells' scatter", "chemical_potentials_against_the_elements_eV": {"Al": -0.75, "P": -0.75, "Sc": -0.96, "Ga": -0.48}, "cells": [{"contact_face": "(110)", "contact_strains_percent": [-0.3, -1.6], "area_angstrom2": 59.9, "formula": "Al32Ga26P36Sc18", "electron_barrier_eV": 0.18, "hole_barrier_eV": 2.08, "interface_energy_J_per_m2": 0.57, "k_mesh": [4, 4, 1], "largest_force_eV_per_angstrom": 0.075, "relaxation_settled": true, "thickest_mixed_layer_angstrom": 0.0, "contact_atoms": 44, "contact_atoms_over_3.6_angstrom_from_the_semiconductors": 28, "structure_from_the_learned_potential": {"lattice_angstrom": [[7.738, 0.0, 0.0], [0.0, 7.738, 0.0], [0.304, 2.191, 36.352]], "species": ["Ga", "Ga", "Ga", "Ga", "Sc", "Sc", "Ga", "Ga", "Ga", "Sc", "Sc", "Sc", "P", "P", "P", "P", "Al", "Al", "Al", "Al", "P", "P", "P", "P", "Al", "Al", "Al", "Al", "P", "P", "P", "P", "Al", "Al", "Al", "Al", "P", "P", "P", "P", "Al", "Al", "Al", "Al", "P", "P", "P", "P", "Al", "Al", "Al", "Al", "P", "P", "P", "P", "Al", "Al", "Al", "Al", "P", "P", "P", "P", "Al", "Al", "Al", "Al", "P", "P", "P", "P", "Al", "Al", "Al", "Al", "P", "P", "P", "P", "Sc", "Sc", "Sc", "Ga", "Ga", "Ga", "Sc", "Sc", "Ga", "Ga", "Ga", "Ga", "Sc", "Sc", "Ga", "Ga", "Ga", "Ga", "Sc", "Sc", "Ga", "Ga", "Ga", "Ga", "Sc", "Sc", "Ga", "Ga", "Ga", "Ga", "Sc", "Sc"], "cartesian_positions_angstrom": [[6.104, 7.482, -14.108], [2.199, 3.446, -14.134], [1.737, 5.92, -13.768], [5.85, 2.282, -13.626], [4.385, 5.187, -13.286], [0.632, 1.227, -13.039], [7.177, 5.758, -12.616], [3.618, 2.198, -12.501], [2.854, 7.426, -12.11], [1.685, 4.114, -11.403], [5.636, 0.118, -11.331], [5.872, 3.724, -11.128], [3.86, 5.742, -10.501], [0.029, 1.959, -10.452], [7.565, 5.829, -10.271], [3.983, 1.968, -10.136], [1.908, 5.872, -8.968], [1.917, 1.906, -8.928], [5.699, 5.772, -8.828], [5.947, 1.941, -8.786], [1.928, 3.897, -7.6], [5.803, 7.715, -7.507], [1.936, 7.741, -7.553], [5.812, 3.872, -7.458], [3.829, 3.865, -6.144], [3.852, 0.006, -6.135], [0.04, 3.884, -6.136], [0.018, -0.014, -6.135], [3.869, 5.804, -4.788], [3.869, 1.935, -4.788], [0.0, 5.804, -4.788], [0.0, 1.935, -4.788], [5.804, 1.935, -3.42], [5.804, 5.804, -3.42], [1.935, 1.935, -3.42], [1.935, 5.804, -3.42], [5.804, 3.869, -2.052], [5.804, 0.0, -2.052], [1.935, 3.869, -2.052], [1.935, 0.0, -2.052], [0.0, 0.0, -0.684], [0.0, 3.869, -0.684], [3.869, 0.0, -0.684], [3.869, 3.869, -0.684], [0.0, 1.935, 0.684], [0.0, 5.804, 0.684], [3.869, 1.935, 0.684], [3.869, 5.804, 0.684], [1.935, 5.804, 2.052], [1.935, 1.935, 2.052], [5.804, 5.804, 2.052], [5.804, 1.935, 2.052], [1.935, 0.0, 3.42], [1.935, 3.869, 3.42], [5.804, 0.0, 3.42], [5.804, 3.869, 3.42], [3.869, 3.869, 4.788], [3.869, 0.0, 4.788], [7.738, 3.869, 4.788], [7.738, 0.0, 4.788], [3.863, 5.797, 6.183], [3.873, 1.942, 6.168], [7.739, 5.794, 6.159], [7.736, 1.943, 6.182], [5.818, 5.789, 7.51], [1.946, 1.977, 7.52], [1.915, 5.763, 7.528], [5.794, 1.952, 7.53], [1.924, 0.005, 8.834], [5.814, 7.724, 8.893], [5.816, 3.884, 8.937], [1.932, 3.864, 8.987], [3.846, 7.654, 10.171], [0.026, 0.068, 10.212], [3.925, 3.921, 10.32], [7.695, 3.807, 10.349], [3.836, 1.836, 11.56], [0.062, 5.849, 11.633], [7.728, 1.893, 11.855], [3.843, 5.872, 11.871], [1.928, 0.164, 12.521], [2.132, 3.654, 12.738], [5.928, 7.386, 12.758], [4.838, 4.122, 13.621], [4.176, 1.584, 13.936], [0.568, 5.826, 13.973], [7.132, 2.536, 14.469], [3.371, 6.35, 14.68], [1.926, 1.53, 15.068], [6.054, 5.593, 15.197], [1.639, 4.077, 15.502], [5.568, 0.309, 15.564], [0.478, 7.29, 16.326], [4.346, 3.43, 16.306], [7.112, 4.213, 16.971], [3.23, 0.397, 16.948], [2.656, 5.603, 17.305], [6.555, 1.774, 17.306], [1.572, 2.522, 17.992], [5.421, 6.385, 18.004], [4.306, 1.748, 18.726], [0.437, 5.613, 18.731], [7.646, 0.358, 19.039], [3.763, 4.216, 19.051], [2.654, 7.321, 19.772], [6.501, 3.452, 19.773], [1.524, 4.189, 20.462], [5.425, 0.366, 20.461], [4.848, 5.573, 20.819], [0.957, 1.758, 20.812], [3.724, 2.526, 21.49], [7.599, 6.415, 21.435]]}, "structure_relaxed_in_r2scan": {"lattice_angstrom": [[7.738, 0.0, 0.0], [0.0, 7.738, 0.0], [0.306, 2.185, 36.415]], "species": ["Ga", "Ga", "Ga", "Ga", "Sc", "Sc", "Ga", "Ga", "Ga", "Sc", "Sc", "Sc", "P", "P", "P", "P", "Al", "Al", "Al", "Al", "P", "P", "P", "P", "Al", "Al", "Al", "Al", "P", "P", "P", "P", "Al", "Al", "Al", "Al", "P", "P", "P", "P", "Al", "Al", "Al", "Al", "P", "P", "P", "P", "Al", "Al", "Al", "Al", "P", "P", "P", "P", "Al", "Al", "Al", "Al", "P", "P", "P", "P", "Al", "Al", "Al", "Al", "P", "P", "P", "P", "Al", "Al", "Al", "Al", "P", "P", "P", "P", "Sc", "Sc", "Sc", "Ga", "Ga", "Ga", "Sc", "Sc", "Ga", "Ga", "Ga", "Ga", "Sc", "Sc", "Ga", "Ga", "Ga", "Ga", "Sc", "Sc", "Ga", "Ga", "Ga", "Ga", "Sc", "Sc", "Ga", "Ga", "Ga", "Ga", "Sc", "Sc"], "cartesian_positions_angstrom": [[6.161, 7.436, -14.157], [2.168, 3.437, -14.142], [1.702, 5.951, -13.816], [5.785, 2.226, -13.685], [4.349, 5.197, -13.303], [0.599, 1.26, -13.086], [7.127, 5.732, -12.598], [3.595, 2.251, -12.499], [2.88, 7.451, -12.225], [1.64, 4.153, -11.471], [5.594, 0.089, -11.36], [5.825, 3.705, -11.155], [3.879, 5.709, -10.508], [0.05, 1.958, -10.457], [7.542, 5.847, -10.267], [4.011, 1.932, -10.127], [1.933, 5.878, -8.999], [1.928, 1.917, -8.951], [5.672, 5.76, -8.847], [5.984, 1.938, -8.791], [1.933, 3.904, -7.601], [5.806, 7.71, -7.502], [1.935, 7.746, -7.555], [5.822, 3.864, -7.451], [3.832, 3.864, -6.166], [3.855, 0.007, -6.157], [0.05, 3.884, -6.155], [0.017, -0.016, -6.156], [3.869, 5.804, -4.788], [3.869, 1.935, -4.788], [0.0, 5.804, -4.788], [0.0, 1.935, -4.788], [5.804, 1.935, -3.42], [5.804, 5.804, -3.42], [1.935, 1.935, -3.42], [1.935, 5.804, -3.42], [5.804, 3.869, -2.052], [5.804, 0.0, -2.052], [1.935, 3.869, -2.052], [1.935, 0.0, -2.052], [0.0, 0.0, -0.684], [0.0, 3.869, -0.684], [3.869, 0.0, -0.684], [3.869, 3.869, -0.684], [0.0, 1.935, 0.684], [0.0, 5.804, 0.684], [3.869, 1.935, 0.684], [3.869, 5.804, 0.684], [1.935, 5.804, 2.052], [1.935, 1.935, 2.052], [5.804, 5.804, 2.052], [5.804, 1.935, 2.052], [1.935, 0.0, 3.42], [1.935, 3.869, 3.42], [5.804, 0.0, 3.42], [5.804, 3.869, 3.42], [3.869, 3.869, 4.788], [3.869, 0.0, 4.788], [7.738, 3.869, 4.788], [7.738, 0.0, 4.788], [3.862, 5.798, 6.168], [3.875, 1.941, 6.152], [7.735, 5.796, 6.144], [7.729, 1.943, 6.166], [5.814, 5.788, 7.522], [1.944, 1.978, 7.52], [1.91, 5.766, 7.533], [5.789, 1.943, 7.547], [1.907, 0.012, 8.814], [5.799, 7.719, 8.89], [5.81, 3.88, 8.932], [1.932, 3.864, 8.961], [3.816, 7.65, 10.188], [0.017, 0.089, 10.226], [3.912, 3.935, 10.329], [7.7, 3.799, 10.352], [3.85, 1.83, 11.545], [0.084, 5.847, 11.599], [7.724, 1.903, 11.843], [3.786, 5.877, 11.865], [1.924, 0.166, 12.556], [2.202, 3.639, 12.787], [5.931, 7.324, 12.778], [4.939, 4.12, 13.618], [4.186, 1.565, 13.911], [0.57, 5.83, 13.936], [7.152, 2.499, 14.498], [3.404, 6.317, 14.667], [1.974, 1.582, 15.101], [6.07, 5.584, 15.23], [1.584, 4.119, 15.521], [5.578, 0.31, 15.527], [0.5, 7.28, 16.288], [4.334, 3.389, 16.274], [7.092, 4.177, 17.004], [3.23, 0.378, 16.955], [2.678, 5.606, 17.296], [6.541, 1.735, 17.31], [1.564, 2.533, 18.008], [5.437, 6.422, 18.021], [4.286, 1.748, 18.749], [0.413, 5.608, 18.75], [7.665, 0.356, 19.035], [3.777, 4.214, 19.037], [2.64, 7.286, 19.802], [6.498, 3.434, 19.801], [1.529, 4.216, 20.479], [5.391, 0.369, 20.496], [4.837, 5.568, 20.836], [0.978, 1.779, 20.798], [3.745, 2.572, 21.519], [7.574, 6.428, 21.493]]}}, {"contact_face": "(010)", "contact_strains_percent": [-1.6, -5.3], "area_angstrom2": 59.9, "formula": "Al32Ga32P37Sc21", "electron_barrier_eV": 0.47, "hole_barrier_eV": 1.78, "interface_energy_J_per_m2": 0.43, "rough_electron_barriers_at_the_semiconductors_upper_and_lower_faces_from_the_field_in_its_middle_eV": [0.54, 0.41], "k_mesh": [4, 4, 1], "largest_force_eV_per_angstrom": 0.071, "relaxation_settled": true, "thickest_mixed_layer_angstrom": 0.9, "contact_atoms": 53, "contact_atoms_over_3.6_angstrom_from_the_semiconductors": 38, "structure_from_the_learned_potential": {"lattice_angstrom": [[7.738, 0.0, 0.0], [0.0, 7.738, 0.0], [1.445, -3.807, 39.284]], "species": ["Ga", "Ga", "Ga", "Ga", "Ga", "Ga", "Ga", "Ga", "Sc", "Sc", "Sc", "P", "Sc", "Sc", "P", "P", "P", "P", "Al", "Al", "Al", "Al", "P", "P", "P", "P", "Al", "Al", "Al", "Al", "P", "P", "P", "P", "Al", "Al", "Al", "Al", "P", "P", "P", "P", "Al", "Al", "Al", "Al", "P", "P", "P", "P", "Al", "Al", "Al", "Al", "P", "P", "P", "P", "Al", "Al", "Al", "Al", "P", "P", "P", "P", "Al", "Al", "Al", "Al", "P", "P", "P", "P", "Al", "Al", "Al", "Al", "P", "P", "P", "P", "Sc", "Sc", "Sc", "Sc", "Ga", "Ga", "Ga", "Ga", "Ga", "Ga", "Ga", "Ga", "Sc", "Sc", "Sc", "Sc", "Ga", "Ga", "Ga", "Ga", "Ga", "Ga", "Ga", "Ga", "Sc", "Sc", "Sc", "Sc", "Ga", "Ga", "Ga", "Ga", "Ga", "Ga", "Ga", "Ga", "Sc", "Sc", "Sc", "Sc"], "cartesian_positions_angstrom": [[5.746, 7.692, -14.767], [7.3, 1.822, -14.484], [7.282, 5.794, -14.522], [5.827, 3.781, -14.574], [3.493, 3.724, -13.891], [3.303, 7.709, -13.906], [1.972, 5.619, -13.594], [1.893, 1.945, -13.56], [4.876, 5.819, -12.588], [7.596, 3.93, -12.39], [5.18, 1.632, -12.41], [7.183, 6.886, -12.065], [1.91, 7.685, -11.395], [2.485, 3.798, -11.187], [0.123, 1.984, -10.497], [0.062, 5.622, -10.302], [3.808, 1.804, -10.241], [3.794, 5.859, -10.256], [5.895, 1.918, -9.007], [5.791, 5.784, -8.929], [1.864, 1.924, -8.842], [1.968, 5.852, -8.786], [5.844, 0.001, -7.584], [1.915, 3.877, -7.498], [5.795, 3.837, -7.578], [1.919, 0.03, -7.453], [3.889, 3.865, -6.156], [3.924, 0.008, -6.159], [-0.044, 3.87, -6.148], [-0.036, -0.002, -6.125], [3.869, 5.804, -4.788], [3.869, 1.935, -4.788], [0.0, 5.804, -4.788], [0.0, 1.935, -4.788], [5.804, 1.935, -3.42], [5.804, 5.804, -3.42], [1.935, 1.935, -3.42], [1.935, 5.804, -3.42], [5.804, 3.869, -2.052], [5.804, 0.0, -2.052], [1.935, 3.869, -2.052], [1.935, 0.0, -2.052], [0.0, 0.0, -0.684], [0.0, 3.869, -0.684], [3.869, 0.0, -0.684], [3.869, 3.869, -0.684], [0.0, 1.935, 0.684], [0.0, 5.804, 0.684], [3.869, 1.935, 0.684], [3.869, 5.804, 0.684], [1.935, 5.804, 2.052], [1.935, 1.935, 2.052], [5.804, 5.804, 2.052], [5.804, 1.935, 2.052], [1.935, 0.0, 3.42], [1.935, 3.869, 3.42], [5.804, 0.0, 3.42], [5.804, 3.869, 3.42], [3.869, 3.869, 4.788], [3.869, 0.0, 4.788], [7.738, 3.869, 4.788], [7.738, 0.0, 4.788], [3.89, 5.803, 6.149], [3.89, 1.934, 6.149], [7.717, 5.804, 6.185], [7.717, 1.934, 6.185], [1.954, 1.934, 7.478], [1.954, 5.803, 7.477], [5.779, 5.803, 7.571], [5.779, 1.934, 7.571], [1.984, 3.868, 8.83], [1.984, 7.737, 8.83], [5.745, 7.737, 8.988], [5.745, 3.868, 8.988], [0.06, 3.867, 10.16], [0.06, 7.735, 10.161], [3.786, 7.739, 10.376], [3.786, 3.87, 10.377], [0.214, 5.801, 11.574], [0.214, 1.932, 11.573], [3.731, 5.805, 11.846], [3.732, 1.935, 11.846], [1.625, 7.738, 12.898], [1.626, 3.868, 12.899], [6.026, 1.938, 13.184], [6.024, 5.808, 13.183], [3.268, 5.805, 14.403], [3.271, 1.935, 14.402], [4.681, 7.739, 14.809], [4.68, 3.871, 14.806], [7.157, 3.874, 14.987], [7.16, 7.744, 14.984], [0.886, 5.808, 15.237], [0.889, 1.94, 15.23], [2.556, 3.873, 16.565], [2.551, 7.74, 16.561], [5.428, 5.807, 16.613], [5.428, 1.935, 16.613], [7.161, 3.87, 17.846], [7.16, 7.739, 17.855], [0.877, 5.804, 17.937], [0.878, 1.935, 17.924], [4.762, 7.742, 18.687], [4.764, 3.872, 18.662], [3.295, 5.808, 18.586], [3.295, 1.937, 18.581], [6.496, 5.815, 19.952], [6.493, 1.931, 19.944], [1.585, 7.737, 19.951], [1.588, 3.872, 19.958], [3.294, 5.813, 21.309], [3.297, 1.924, 21.314], [4.788, 7.738, 21.327], [4.752, 3.867, 21.283], [0.908, 1.949, 21.98], [0.918, 5.795, 22.07], [7.209, 7.743, 22.013], [7.159, 3.875, 21.936], [2.636, 7.752, 23.427], [2.676, 3.868, 23.404], [5.461, 1.922, 23.342], [5.456, 5.806, 23.322]]}, "structure_relaxed_in_r2scan": {"lattice_angstrom": [[7.738, 0.0, 0.0], [0.0, 7.738, 0.0], [1.427, -3.81, 39.313]], "species": ["Ga", "Ga", "Ga", "Ga", "Ga", "Ga", "Ga", "Ga", "Sc", "Sc", "Sc", "P", "Sc", "Sc", "P", "P", "P", "P", "Al", "Al", "Al", "Al", "P", "P", "P", "P", "Al", "Al", "Al", "Al", "P", "P", "P", "P", "Al", "Al", "Al", "Al", "P", "P", "P", "P", "Al", "Al", "Al", "Al", "P", "P", "P", "P", "Al", "Al", "Al", "Al", "P", "P", "P", "P", "Al", "Al", "Al", "Al", "P", "P", "P", "P", "Al", "Al", "Al", "Al", "P", "P", "P", "P", "Al", "Al", "Al", "Al", "P", "P", "P", "P", "Sc", "Sc", "Sc", "Sc", "Ga", "Ga", "Ga", "Ga", "Ga", "Ga", "Ga", "Ga", "Sc", "Sc", "Sc", "Sc", "Ga", "Ga", "Ga", "Ga", "Ga", "Ga", "Ga", "Ga", "Sc", "Sc", "Sc", "Sc", "Ga", "Ga", "Ga", "Ga", "Ga", "Ga", "Ga", "Ga", "Sc", "Sc", "Sc", "Sc"], "cartesian_positions_angstrom": [[5.714, 7.678, -14.753], [7.276, 1.804, -14.542], [7.283, 5.8, -14.574], [5.847, 3.79, -14.55], [3.491, 3.697, -13.88], [3.29, 7.722, -13.933], [2.005, 5.621, -13.62], [1.864, 1.937, -13.574], [4.87, 5.806, -12.61], [7.637, 3.947, -12.404], [5.15, 1.65, -12.461], [7.172, 6.884, -12.09], [1.89, 7.669, -11.438], [2.51, 3.783, -11.187], [0.148, 1.981, -10.482], [0.041, 5.624, -10.31], [3.829, 1.801, -10.226], [3.781, 5.87, -10.246], [5.913, 1.917, -9.018], [5.78, 5.788, -8.942], [1.877, 1.921, -8.844], [1.946, 5.853, -8.796], [5.842, 0.002, -7.582], [1.922, 3.876, -7.501], [5.8, 3.839, -7.582], [1.922, 0.027, -7.451], [3.892, 3.864, -6.172], [3.919, 0.008, -6.17], [-0.037, 3.87, -6.166], [-0.031, -0.003, -6.139], [3.869, 5.804, -4.788], [3.869, 1.935, -4.788], [0.0, 5.804, -4.788], [0.0, 1.935, -4.788], [5.804, 1.935, -3.42], [5.804, 5.804, -3.42], [1.935, 1.935, -3.42], [1.935, 5.804, -3.42], [5.804, 3.869, -2.052], [5.804, 0.0, -2.052], [1.935, 3.869, -2.052], [1.935, 0.0, -2.052], [0.0, 0.0, -0.684], [0.0, 3.869, -0.684], [3.869, 0.0, -0.684], [3.869, 3.869, -0.684], [0.0, 1.935, 0.684], [0.0, 5.804, 0.684], [3.869, 1.935, 0.684], [3.869, 5.804, 0.684], [1.935, 5.804, 2.052], [1.935, 1.935, 2.052], [5.804, 5.804, 2.052], [5.804, 1.935, 2.052], [1.935, 0.0, 3.42], [1.935, 3.869, 3.42], [5.804, 0.0, 3.42], [5.804, 3.869, 3.42], [3.869, 3.869, 4.788], [3.869, 0.0, 4.788], [7.738, 3.869, 4.788], [7.738, 0.0, 4.788], [3.896, 5.804, 6.143], [3.896, 1.934, 6.142], [7.718, 5.804, 6.178], [7.718, 1.935, 6.177], [1.96, 1.935, 7.486], [1.96, 5.804, 7.488], [5.782, 5.805, 7.588], [5.782, 1.934, 7.586], [1.994, 3.869, 8.829], [1.993, 7.74, 8.83], [5.745, 7.74, 8.988], [5.745, 3.868, 8.985], [0.061, 3.868, 10.161], [0.062, 7.739, 10.165], [3.789, 7.738, 10.407], [3.791, 3.874, 10.406], [0.228, 5.802, 11.544], [0.234, 1.937, 11.549], [3.74, 5.806, 11.85], [3.743, 1.936, 11.854], [1.589, 7.73, 12.933], [1.592, 3.88, 12.927], [6.078, 1.932, 13.199], [6.074, 5.81, 13.2], [3.256, 5.805, 14.434], [3.255, 1.939, 14.419], [4.673, 7.74, 14.775], [4.673, 3.872, 14.775], [7.156, 3.871, 14.981], [7.16, 7.738, 14.97], [0.865, 5.803, 15.208], [0.861, 1.936, 15.217], [2.549, 3.872, 16.564], [2.545, 7.74, 16.56], [5.435, 5.807, 16.626], [5.436, 1.936, 16.623], [7.16, 3.874, 17.873], [7.152, 7.74, 17.88], [0.863, 5.809, 17.911], [0.862, 1.937, 17.908], [4.763, 7.738, 18.692], [4.762, 3.876, 18.665], [3.295, 5.809, 18.573], [3.303, 1.938, 18.567], [6.491, 5.808, 19.958], [6.486, 1.938, 19.944], [1.594, 7.735, 19.934], [1.594, 3.872, 19.937], [3.291, 5.812, 21.29], [3.299, 1.927, 21.312], [4.768, 7.738, 21.346], [4.75, 3.868, 21.288], [0.907, 1.945, 21.973], [0.906, 5.794, 22.039], [7.21, 7.745, 22.036], [7.161, 3.865, 21.958], [2.588, 7.755, 23.453], [2.642, 3.877, 23.412], [5.468, 1.91, 23.341], [5.477, 5.816, 23.332]]}}], "notes_on_the_results": {"notes": ["in cells 1 and 2 the two interfaces together are rich in the semiconductor's anions, as the search could choose among a face's endings and add atoms; a real contact with fewer to draw on could have another barrier", "the search could add or remove atoms at the chemical potentials given, as if from a reservoir, and the interface energy includes what that gained; had the two crystals been their only source, with pure elements left over, the same cells would give 1.59 J/m², or less if those elements reacted in turn"]}, "run_times": ["structure search with the learned potential PET-MAD, 3 runs (112 to 122 atoms): 558 to 708 s each on 16 vCPUs (AMD EPYC).", "r²SCAN relaxation in our DFT code, 2 runs (112 to 122 atoms): 45 to 77 s each on 16 vCPUs (AMD EPYC, Intel Xeon).", "r²SCAN single point in our DFT code (112 atoms): 281 s on 16 vCPUs (AMD EPYC).", "r²SCAN single point in our DFT code (122 atoms): 112 s on 16 vCPUs (AMD EPYC)."]}